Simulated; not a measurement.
{"material": "Pd on H-terminated diamond(001)", "family": "contacts to diamond", "design": {"semiconductor": "diamond", "face": "(001)", "contact": "Pd", "termination": "H"}, "name": "Pd on H-terminated diamond(001)", "semiconductor": "diamond", "semiconductor_face": "(001)", "contact": "Pd", "contact_structure": "fcc", "contact_space_group": "Fm-3m", "spin": "none, so any magnetic order is left out", "terminating_element": "H", "segregated_element": null, "method": "Periodic cells of alternating semiconductor and contact, each with two interfaces and its own orientation of the contact, which takes the strain. The learned potential PET-MAD chose each cell's endings and arrangement. Our DFT code then relaxed all but the semiconductor's middle in r²SCAN (PAW, 480 eV). The shape in which cell 3 was searched couldn't hold the diamond's dimers in straight rows, so after its relaxation it was doubled, its dimers were aligned, and the potential and then r²SCAN relaxed it again, on the same k-points. A barrier joins r²SCAN's Fermi level to the bulk's HSE06 band edges through the electrostatic potential in that middle, with spin–orbit coupling in the valence edge. It and the interface energy are means of the cell's two interfaces. The interface energy is against the bulk semiconductor and the strained contact, whose strain energy is the learned potential's, at the chemical potentials given, which are in the middle of any range that is left free, and against the pure element for any added atoms. That with no reservoir has each cell at the potentials that favour it least, of those that the two crystals allow. A relaxation has settled once its forces are under 0.12 eV/Å and the next step promises under 0.03 eV, or once they are under 0.35 eV/Å and two steps have gained under 0.03 eV.", "check_against_measurements": {"summary": "This method failed its comparison with measurements on such contacts. Against published hole barriers of 38 contacts on bare or terminated diamond, it was 0.62 eV off (root mean square), and 0.31 eV too high on average. The difference between two contacts or terminations was 0.66 eV off, which ties with the 0.67 eV of predicting none. Compounds and interface energies are unchecked. That comparison came before terminated faces were made to keep their order, and a rerun of most of those cases was no better. The calculated gap is 5.30 eV, against a measured 5.47 (as quoted by Baumann and Nemanich, Journal of Applied Physics 83, 2072, 1998). So these values are this method's, and aren't known to be a real contact's.", "properties": {}}, "notes": ["every interface is clean and at 0 K; the search lets the outer 3 to 4 Å of each crystal mix, which for a reactive metal can take up most or all of the contact, as that may be only 11 Å thick", "the search is short and can miss the lowest arrangement, and the barriers have no image lowering or band bending", "the k-mesh is shifted to leave out the zone's centre, so states at a band's very edge aren't sampled; a negative barrier means that the Fermi level lies in the band, and its size is rough", "VASP supplied the band edges' small steps from the k-mesh to the true extrema, and the spin–orbit shift", "each face has one terminating atom for each of its outer atoms, and the search favoured arrangements that keep that layer on it under the contact"], "caution": "Some of these results are doubtful; see the notes after them.", "electron_barrier_eV": 4.91, "hole_barrier_eV": 0.39, "hse06_band_gap_eV": 5.3, "interface_energy_J_per_m2": 1.65, "interface_energy_with_no_reservoir_J_per_m2": 1.65, "values_are": "means over the cells", "cells_without_a_result": 0, "barrier_standard_error_eV": 0.07, "barrier_standard_error_is": "from the 0.14 eV by which such a contact's cells usually scatter", "chemical_potentials_against_the_elements_eV": {"C": 0.0, "Pd": 0.0}, "cells": [{"contact_face": "(111)", "contact_strains_percent": [5.2, 4.1], "area_angstrom2": 50.7, "formula": "C160H16Pd49", "electron_barrier_eV": 4.91, "hole_barrier_eV": 0.38, "interface_energy_J_per_m2": 1.54, "k_mesh": [6, 4, 1], "largest_force_eV_per_angstrom": 0.332, "relaxation_settled": true, "thickest_mixed_layer_angstrom": 0.0, "contact_atoms": 49, "contact_atoms_over_3.6_angstrom_from_the_semiconductors": 37, "structure_from_the_learned_potential": {"lattice_angstrom": [[-5.035, 0.0, 0.0], [-2.518, -10.071, 0.0], [0.091, -4.411, 36.294]], "species": ["Pd", "Pd", "Pd", "Pd", "Pd", "Pd", "Pd", "Pd", "Pd", "Pd", "Pd", "Pd", "Pd", "Pd", "H", "H", "H", "H", "H", "H", "H", "H", "C", "C", "C", "C", "C", "C", "C", "C", "C", "C", "C", "C", "C", "C", "C", "C", "C", "C", "C", "C", "C", "C", "C", "C", "C", "C", "C", "C", "C", "C", "C", "C", "C", "C", "C", "C", "C", "C", "C", "C", "C", "C", "C", "C", "C", "C", "C", "C", "C", "C", "C", "C", "C", "C", "C", "C", "C", "C", "C", "C", "C", "C", "C", "C", "C", "C", "C", "C", "C", "C", "C", "C", "C", "C", "C", "C", "C", "C", "C", "C", "C", "C", "C", "C", "C", "C", "C", "C", "C", "C", "C", "C", "C", "C", "C", "C", "C", "C", "C", "C", "C", "C", "C", "C", "C", "C", "C", "C", "C", "C", "C", "C", "C", "C", "C", "C", "C", "C", "C", "C", "C", "C", "C", "C", "C", "C", "C", "C", "C", "C", "C", "C", "C", "C", "C", "C", "C", "C", "C", "C", "C", "C", "C", "C", "C", "C", "C", "C", "C", "C", "C", "C", "C", "C", "C", "C", "C", "C", "C", "C", "H", "H", "H", "H", "H", "H", "H", "H", "Pd", "Pd", "Pd", "Pd", "Pd", "Pd", "Pd", "Pd", "Pd", "Pd", "Pd", "Pd", "Pd", "Pd", "Pd", "Pd", "Pd", "Pd", "Pd", "Pd", "Pd", "Pd", "Pd", "Pd", "Pd", "Pd", "Pd", "Pd", "Pd", "Pd", "Pd", "Pd", "Pd", "Pd", "Pd"], "cartesian_positions_angstrom": [[-4.648, -3.454, -13.401], [-4.656, -6.33, -13.402], [-4.649, -9.205, -13.401], [-2.134, -4.893, -13.401], [-2.135, -7.77, -13.4], [-4.652, -0.582, -13.398], [-2.135, -2.008, -13.397], [-1.277, -3.453, -11.257], [-6.312, -9.214, -11.254], [-3.794, -7.759, -11.243], [-3.793, -4.903, -11.244], [-1.277, -0.569, -11.237], [-3.794, -2.021, -11.233], [-6.313, -6.333, -11.236], [-3.784, -10.049, -8.96], [-3.771, -7.576, -8.959], [-3.774, -2.553, -8.956], [-6.293, -7.586, -8.961], [-3.76, -5.021, -8.966], [-1.252, -5.017, -8.961], [-6.295, -10.056, -8.952], [-1.264, -2.547, -8.942], [-6.29, -8.011, -7.945], [-3.771, -8.008, -7.938], [-3.774, -9.623, -7.941], [-6.291, -9.622, -7.939], [-1.256, -4.59, -7.948], [-3.774, -4.591, -7.945], [-3.781, -2.979, -7.934], [-1.26, -2.977, -7.928], [-5.033, -4.94, -7.135], [-2.512, -7.648, -7.131], [-5.032, -9.98, -7.133], [-5.037, -2.618, -7.123], [-5.033, -7.646, -7.132], [-2.514, -9.98, -7.132], [-2.523, -2.615, -7.129], [-2.515, -4.943, -7.135], [-5.039, -1.262, -6.316], [-5.033, -6.291, -6.318], [-2.515, -6.297, -6.318], [-2.518, -1.261, -6.319], [-5.037, -8.813, -6.146], [-2.513, -8.814, -6.146], [-5.032, -3.784, -6.137], [-2.514, -3.781, -6.142], [-1.263, -1.258, -5.385], [-3.774, -6.29, -5.391], [-6.292, -6.295, -5.39], [-3.777, -1.256, -5.386], [-3.775, -8.809, -5.298], [-3.772, -3.774, -5.29], [-6.293, -8.808, -5.291], [-1.255, -3.775, -5.289], [-3.776, -5.043, -4.449], [-1.26, -0.005, -4.45], [-1.26, -2.508, -4.446], [-6.294, -7.542, -4.448], [-3.776, -7.541, -4.452], [-3.775, -0.004, -4.449], [-6.295, -5.046, -4.45], [-3.776, -2.506, -4.447], [-5.036, -10.071, -3.561], [-5.036, -7.553, -3.561], [-5.036, -5.036, -3.561], [-2.518, -10.071, -3.561], [-2.518, -7.553, -3.561], [-2.518, -5.036, -3.561], [-2.518, -2.518, -3.561], [-5.036, -2.518, -3.561], [-5.036, -8.812, -2.67], [-5.036, -6.294, -2.67], [-5.036, -3.777, -2.67], [-2.518, -8.812, -2.67], [-2.518, -6.294, -2.67], [-2.518, -3.777, -2.67], [-2.518, -1.259, -2.67], [-5.036, -1.259, -2.67], [-1.259, -1.259, -1.78], [-3.777, -8.812, -1.78], [-3.777, -6.294, -1.78], [-3.777, -1.259, -1.78], [-6.294, -8.812, -1.78], [-6.294, -6.294, -1.78], [-1.259, -3.777, -1.78], [-3.777, -3.777, -1.78], [-3.777, -10.071, -0.89], [-3.777, -7.553, -0.89], [-3.777, -5.036, -0.89], [-3.777, 0.0, -0.89], [-6.294, -7.553, -0.89], [-6.294, -5.036, -0.89], [-1.259, -2.518, -0.89], [-3.777, -2.518, -0.89], [-5.036, -2.518, 0.0], [-2.518, -10.071, 0.0], [-2.518, -7.553, 0.0], [-2.518, -2.518, 0.0], [-5.036, -10.071, 0.0], [-5.036, -7.553, 0.0], [-5.036, -5.036, 0.0], [-2.518, -5.036, 0.0], [-5.036, -1.259, 0.89], [-2.518, -8.812, 0.89], [-2.518, -6.294, 0.89], [-2.518, -1.259, 0.89], [-5.036, -8.812, 0.89], [-5.036, -6.294, 0.89], [-5.036, -3.777, 0.89], [-2.518, -3.777, 0.89], [-3.777, -3.777, 1.78], [-3.777, -1.259, 1.78], [-6.294, -8.812, 1.78], [-1.259, -3.777, 1.78], [-1.259, -1.259, 1.78], [-3.777, -8.812, 1.78], [-3.777, -6.294, 1.78], [-6.294, -6.294, 1.78], [-3.777, -2.518, 2.67], [-6.294, -10.071, 2.67], [-6.294, -7.553, 2.67], [-1.259, -2.518, 2.67], [-3.777, -10.071, 2.67], [-3.777, -7.553, 2.67], [-3.777, -5.036, 2.67], [-1.259, -5.036, 2.67], [-2.518, -5.036, 3.561], [-2.518, -2.518, 3.561], [-5.036, -10.071, 3.561], [-5.036, -5.036, 3.561], [-5.036, -2.518, 3.561], [-2.518, -10.071, 3.561], [-2.518, -7.553, 3.561], [-5.036, -7.553, 3.561], [-5.029, -6.281, 4.448], [-2.513, -3.792, 4.446], [-5.031, -3.79, 4.452], [-2.514, -8.826, 4.448], [-5.034, -1.245, 4.449], [-2.512, -1.245, 4.451], [-2.514, -6.279, 4.451], [-5.031, -8.826, 4.453], [-6.288, -6.28, 5.336], [-3.769, -3.789, 5.335], [-3.775, -1.246, 5.335], [-3.774, -6.278, 5.34], [-1.258, -3.79, 5.34], [-3.77, -8.825, 5.339], [-6.293, -8.829, 5.338], [-1.254, -1.244, 5.339], [-6.293, -7.554, 6.172], [-1.252, -2.516, 6.176], [-3.774, -2.519, 6.176], [-3.772, -7.552, 6.177], [-6.291, -5.038, 6.282], [-3.771, -5.031, 6.282], [-3.767, -10.071, 6.281], [-6.29, -10.073, 6.28], [-2.514, -7.554, 7.029], [-5.032, -2.516, 7.031], [-2.514, -2.52, 7.023], [-5.034, -7.553, 7.021], [-2.514, -5.029, 7.21], [-5.03, -5.037, 7.209], [-2.512, 0.001, 7.204], [0.008, -0.002, 7.208], [-5.027, -8.716, 8.012], [-5.027, -6.393, 8.018], [-2.512, -3.679, 8.02], [-2.512, -1.353, 8.011], [-2.513, -8.719, 8.017], [-2.511, -6.384, 8.015], [-5.028, -3.683, 8.02], [-5.028, -1.35, 8.018], [-6.288, -8.36, 8.818], [-6.289, -6.748, 8.821], [-3.766, -6.746, 8.823], [-3.769, -8.358, 8.823], [-1.252, -3.319, 8.824], [-3.769, -3.326, 8.828], [-1.252, -1.707, 8.819], [-3.769, -1.714, 8.821], [-6.291, -8.797, 9.83], [-6.291, -6.318, 9.834], [-1.252, -1.273, 9.832], [-1.254, -3.749, 9.838], [-3.764, -6.308, 9.841], [-3.771, -3.763, 9.846], [-3.769, -8.79, 9.843], [-3.769, -1.288, 9.842], [-3.78, -9.286, 12.121], [-1.262, -4.976, 12.123], [-3.78, -0.668, 12.122], [-3.782, -6.403, 12.131], [-3.781, -3.549, 12.131], [-1.263, -2.093, 12.141], [-6.298, -7.857, 12.144], [-5.444, -9.3, 14.287], [-0.408, -0.656, 14.287], [-5.445, -3.539, 14.289], [-5.445, -6.416, 14.29], [-2.923, -4.979, 14.292], [-2.93, -2.103, 14.291], [-2.931, -7.854, 14.291], [-4.594, -4.98, 16.432], [-2.075, -3.542, 16.434], [-4.594, -2.102, 16.432], [-4.594, -7.859, 16.432], [-2.076, -6.42, 16.434], [-2.075, -0.664, 16.433], [-7.111, -9.297, 16.432], [-3.745, -6.422, 18.592], [-1.227, -4.982, 18.592], [-3.745, -3.544, 18.592], [-3.744, -9.298, 18.592], [-6.262, -7.86, 18.592], [-1.227, -2.105, 18.592], [-3.745, -0.667, 18.592], [-2.895, -7.861, 20.752], [-5.414, -6.423, 20.752], [-2.896, -4.985, 20.752], [-0.378, -0.669, 20.752], [-5.414, -9.3, 20.75], [-5.413, -3.547, 20.752], [-2.897, -2.107, 20.751]]}, "structure_relaxed_in_r2scan": {"lattice_angstrom": [[-5.035, 0.0, 0.0], [-2.518, -10.071, 0.0], [0.096, -4.41, 36.265]], "species": ["Pd", "Pd", "Pd", "Pd", "Pd", "Pd", "Pd", "Pd", "Pd", "Pd", "Pd", "Pd", "Pd", "Pd", "H", "H", "H", "H", "H", "H", "H", "H", "C", "C", "C", "C", "C", "C", "C", "C", "C", "C", "C", "C", "C", "C", "C", "C", "C", "C", "C", "C", "C", "C", "C", "C", "C", "C", "C", "C", "C", "C", "C", "C", "C", "C", "C", "C", "C", "C", "C", "C", "C", "C", "C", "C", "C", "C", "C", "C", "C", "C", "C", "C", "C", "C", "C", "C", "C", "C", "C", "C", "C", "C", "C", "C", "C", "C", "C", "C", "C", "C", "C", "C", "C", "C", "C", "C", "C", "C", "C", "C", "C", "C", "C", "C", "C", "C", "C", "C", "C", "C", "C", "C", "C", "C", "C", "C", "C", "C", "C", "C", "C", "C", "C", "C", "C", "C", "C", "C", "C", "C", "C", "C", "C", "C", "C", "C", "C", "C", "C", "C", "C", "C", "C", "C", "C", "C", "C", "C", "C", "C", "C", "C", "C", "C", "C", "C", "C", "C", "C", "C", "C", "C", "C", "C", "C", "C", "C", "C", "C", "C", "C", "C", "C", "C", "C", "C", "C", "C", "C", "C", "H", "H", "H", "H", "H", "H", "H", "H", "Pd", "Pd", "Pd", "Pd", "Pd", "Pd", "Pd", "Pd", "Pd", "Pd", "Pd", "Pd", "Pd", "Pd", "Pd", "Pd", "Pd", "Pd", "Pd", "Pd", "Pd", "Pd", "Pd", "Pd", "Pd", "Pd", "Pd", "Pd", "Pd", "Pd", "Pd", "Pd", "Pd", "Pd", "Pd"], "cartesian_positions_angstrom": [[-4.646, -3.456, -13.405], [-4.646, -6.33, -13.406], [-4.647, -9.204, -13.404], [-2.131, -4.89, -13.403], [-2.131, -7.772, -13.403], [-4.646, -0.581, -13.405], [-2.13, -2.01, -13.405], [-1.274, -3.448, -11.248], [-6.31, -9.218, -11.246], [-3.792, -7.762, -11.236], [-3.793, -4.902, -11.236], [-1.274, -0.576, -11.239], [-3.792, -2.018, -11.237], [-6.31, -6.333, -11.243], [-3.776, -10.043, -8.959], [-3.777, -7.589, -8.953], [-3.778, -2.551, -8.958], [-6.298, -7.584, -8.95], [-3.776, -5.007, -8.961], [-1.262, -5.012, -8.96], [-6.291, -10.045, -8.966], [-1.256, -2.54, -8.957], [-6.297, -8.002, -7.931], [-3.78, -8.008, -7.928], [-3.777, -9.627, -7.935], [-6.295, -9.627, -7.944], [-1.257, -4.593, -7.941], [-3.771, -4.591, -7.936], [-3.775, -2.966, -7.934], [-1.257, -2.964, -7.938], [-5.033, -4.953, -7.137], [-2.519, -7.637, -7.128], [-5.037, -9.984, -7.132], [-5.035, -2.602, -7.134], [-5.039, -7.639, -7.127], [-2.518, -9.986, -7.133], [-2.516, -2.601, -7.135], [-2.512, -4.949, -7.133], [-5.032, -1.259, -6.322], [-5.039, -6.292, -6.323], [-2.515, -6.29, -6.323], [-2.521, -1.26, -6.324], [-5.036, -8.813, -6.136], [-2.517, -8.814, -6.137], [-5.032, -3.777, -6.14], [-2.512, -3.775, -6.141], [-1.26, -1.259, -5.397], [-3.778, -6.299, -5.396], [-6.293, -6.298, -5.391], [-3.776, -1.256, -5.394], [-3.777, -8.812, -5.292], [-3.771, -3.774, -5.292], [-6.294, -8.814, -5.288], [-1.256, -3.779, -5.292], [-3.776, -5.044, -4.453], [-1.258, -0.006, -4.451], [-1.259, -2.512, -4.453], [-6.294, -7.548, -4.447], [-3.778, -7.548, -4.448], [-3.777, -0.01, -4.447], [-6.294, -5.045, -4.448], [-3.777, -2.508, -4.45], [-5.036, -10.071, -3.561], [-5.036, -7.553, -3.561], [-5.036, -5.036, -3.561], [-2.518, -10.071, -3.561], [-2.518, -7.553, -3.561], [-2.518, -5.036, -3.561], [-2.518, -2.518, -3.561], [-5.036, -2.518, -3.561], [-5.036, -8.812, -2.67], [-5.036, -6.294, -2.67], [-5.036, -3.777, -2.67], [-2.518, -8.812, -2.67], [-2.518, -6.294, -2.67], [-2.518, -3.777, -2.67], [-2.518, -1.259, -2.67], [-5.036, -1.259, -2.67], [-1.259, -1.259, -1.78], [-3.777, -8.812, -1.78], [-3.777, -6.294, -1.78], [-3.777, -1.259, -1.78], [-6.294, -8.812, -1.78], [-6.294, -6.294, -1.78], [-1.259, -3.777, -1.78], [-3.777, -3.777, -1.78], [-3.777, -10.071, -0.89], [-3.777, -7.553, -0.89], [-3.777, -5.036, -0.89], [-3.777, 0.0, -0.89], [-6.294, -7.553, -0.89], [-6.294, -5.036, -0.89], [-1.259, -2.518, -0.89], [-3.777, -2.518, -0.89], [-5.036, -2.518, 0.0], [-2.518, -10.071, 0.0], [-2.518, -7.553, 0.0], [-2.518, -2.518, 0.0], [-5.036, -10.071, 0.0], [-5.036, -7.553, 0.0], [-5.036, -5.036, 0.0], [-2.518, -5.036, 0.0], [-5.036, -1.259, 0.89], [-2.518, -8.812, 0.89], [-2.518, -6.294, 0.89], [-2.518, -1.259, 0.89], [-5.036, -8.812, 0.89], [-5.036, -6.294, 0.89], [-5.036, -3.777, 0.89], [-2.518, -3.777, 0.89], [-3.777, -3.777, 1.78], [-3.777, -1.259, 1.78], [-6.294, -8.812, 1.78], [-1.259, -3.777, 1.78], [-1.259, -1.259, 1.78], [-3.777, -8.812, 1.78], [-3.777, -6.294, 1.78], [-6.294, -6.294, 1.78], [-3.777, -2.518, 2.67], [-6.294, -10.071, 2.67], [-6.294, -7.553, 2.67], [-1.259, -2.518, 2.67], [-3.777, -10.071, 2.67], [-3.777, -7.553, 2.67], [-3.777, -5.036, 2.67], [-1.259, -5.036, 2.67], [-2.518, -5.036, 3.561], [-2.518, -2.518, 3.561], [-5.036, -10.071, 3.561], [-5.036, -5.036, 3.561], [-5.036, -2.518, 3.561], [-2.518, -10.071, 3.561], [-2.518, -7.553, 3.561], [-5.036, -7.553, 3.561], [-5.033, -6.28, 4.453], [-2.516, -3.79, 4.454], [-5.035, -3.79, 4.453], [-2.515, -8.826, 4.452], [-5.033, -1.245, 4.452], [-2.516, -1.245, 4.452], [-2.517, -6.281, 4.453], [-5.033, -8.826, 4.451], [-6.292, -6.282, 5.342], [-3.776, -3.791, 5.343], [-3.774, -1.248, 5.342], [-3.775, -6.282, 5.343], [-1.257, -3.79, 5.342], [-3.774, -8.823, 5.342], [-6.292, -8.823, 5.341], [-1.256, -1.246, 5.342], [-6.295, -7.552, 6.179], [-1.258, -2.518, 6.179], [-3.777, -2.518, 6.179], [-3.776, -7.552, 6.18], [-6.292, -5.035, 6.29], [-3.776, -5.037, 6.291], [-3.776, -10.07, 6.29], [-6.294, -10.072, 6.288], [-2.517, -7.551, 7.029], [-5.034, -2.519, 7.029], [-2.518, -2.52, 7.028], [-5.036, -7.55, 7.03], [-2.516, -5.037, 7.218], [-5.034, -5.034, 7.218], [-2.517, 0.0, 7.216], [0.001, 0.0, 7.218], [-5.033, -8.726, 8.021], [-5.035, -6.377, 8.025], [-2.514, -3.692, 8.025], [-2.517, -1.345, 8.019], [-2.515, -8.724, 8.024], [-2.515, -6.38, 8.027], [-5.034, -3.692, 8.025], [-5.032, -1.346, 8.024], [-6.291, -8.357, 8.826], [-6.291, -6.736, 8.832], [-3.776, -6.741, 8.83], [-3.776, -8.36, 8.825], [-1.256, -3.335, 8.83], [-3.775, -3.33, 8.831], [-1.259, -1.713, 8.826], [-3.772, -1.709, 8.824], [-6.29, -8.774, 9.846], [-6.29, -6.317, 9.85], [-1.257, -1.29, 9.845], [-1.253, -3.75, 9.851], [-3.776, -6.323, 9.854], [-3.775, -3.754, 9.852], [-3.774, -8.774, 9.85], [-3.773, -1.294, 9.848], [-3.784, -9.291, 12.131], [-1.267, -4.975, 12.138], [-3.785, -0.662, 12.134], [-3.784, -6.406, 12.132], [-3.785, -3.546, 12.132], [-1.267, -2.09, 12.14], [-6.303, -7.86, 12.143], [-5.448, -9.298, 14.3], [-0.413, -0.656, 14.301], [-5.447, -3.536, 14.298], [-5.447, -6.418, 14.299], [-2.931, -4.978, 14.302], [-2.931, -2.104, 14.3], [-2.932, -7.852, 14.3], [-4.593, -4.979, 16.433], [-2.073, -3.541, 16.434], [-4.592, -2.101, 16.433], [-4.592, -7.857, 16.433], [-2.073, -6.418, 16.435], [-2.074, -0.664, 16.435], [-7.11, -9.295, 16.435], [-3.742, -6.421, 18.58], [-1.223, -4.981, 18.581], [-3.742, -3.543, 18.58], [-3.741, -9.297, 18.582], [-6.259, -7.859, 18.581], [-1.223, -2.104, 18.582], [-3.742, -0.666, 18.581], [-2.891, -7.861, 20.729], [-5.408, -6.423, 20.727], [-2.89, -4.983, 20.726], [-0.372, -0.668, 20.729], [-5.41, -9.3, 20.726], [-5.408, -3.546, 20.728], [-2.892, -2.106, 20.727]]}}, {"contact_face": "(311)", "contact_strains_percent": [6.7, -6.1], "area_angstrom2": 50.7, "formula": "C160H16Pd44", "electron_barrier_eV": 4.91, "hole_barrier_eV": 0.39, "interface_energy_J_per_m2": 1.66, "k_mesh": [6, 4, 1], "largest_force_eV_per_angstrom": 0.345, "relaxation_settled": true, "thickest_mixed_layer_angstrom": 0.0, "contact_atoms": 44, "contact_atoms_over_3.6_angstrom_from_the_semiconductors": 36, "structure_from_the_learned_potential": {"lattice_angstrom": [[2.518, 5.035, 0.0], [-7.553, 5.035, 0.0], [-0.44, -0.773, 34.654]], "species": ["Pd", "Pd", "Pd", "Pd", "Pd", "Pd", "Pd", "Pd", "Pd", "Pd", "Pd", "Pd", "H", "H", "H", "H", "H", "H", "H", "H", "C", "C", "C", "C", "C", "C", "C", "C", "C", "C", "C", "C", "C", "C", "C", "C", "C", "C", "C", "C", "C", "C", "C", "C", "C", "C", "C", "C", "C", "C", "C", "C", "C", "C", "C", "C", "C", "C", "C", "C", "C", "C", "C", "C", "C", "C", "C", "C", "C", "C", "C", "C", "C", "C", "C", "C", "C", "C", "C", "C", "C", "C", "C", "C", "C", "C", "C", "C", "C", "C", "C", "C", "C", "C", "C", "C", "C", "C", "C", "C", "C", "C", "C", "C", "C", "C", "C", "C", "C", "C", "C", "C", "C", "C", "C", "C", "C", "C", "C", "C", "C", "C", "C", "C", "C", "C", "C", "C", "C", "C", "C", "C", "C", "C", "C", "C", "C", "C", "C", "C", "C", "C", "C", "C", "C", "C", "C", "C", "C", "C", "C", "C", "C", "C", "C", "C", "C", "C", "C", "C", "C", "C", "C", "C", "C", "C", "C", "C", "C", "C", "C", "C", "C", "C", "C", "C", "C", "C", "C", "C", "H", "H", "H", "H", "H", "H", "H", "H", "Pd", "Pd", "Pd", "Pd", "Pd", "Pd", "Pd", "Pd", "Pd", "Pd", "Pd", "Pd", "Pd", "Pd", "Pd", "Pd", "Pd", "Pd", "Pd", "Pd", "Pd", "Pd", "Pd", "Pd", "Pd", "Pd", "Pd", "Pd", "Pd", "Pd", "Pd", "Pd"], "cartesian_positions_angstrom": [[0.824, 2.184, -13.357], [-3.584, 3.438, -13.348], [2.079, 4.693, -13.348], [-2.326, 5.955, -13.344], [-5.644, 4.776, -12.091], [0.021, 6.029, -12.084], [-4.386, 7.299, -12.092], [-1.238, 3.516, -12.082], [-0.034, 1.248, -11.061], [-1.914, 7.549, -11.034], [-3.186, 5.028, -11.034], [1.228, 3.763, -11.022], [-1.257, 7.53, -8.961], [-3.772, 5.061, -8.953], [1.264, 5.05, -8.955], [-6.291, 7.536, -8.962], [-6.284, 5.059, -8.944], [-3.767, 7.531, -8.953], [-1.254, 2.492, -8.949], [-1.247, 5.052, -8.953], [-6.291, 5.489, -7.936], [-3.768, 7.111, -7.94], [1.265, 5.483, -7.937], [-1.255, 7.098, -7.938], [-6.288, 7.104, -7.942], [-3.771, 5.5, -7.931], [-1.254, 2.062, -7.94], [-1.255, 5.486, -7.946], [0.006, 2.423, -7.132], [-5.029, 5.133, -7.13], [0.003, 0.095, -7.126], [-5.031, 7.461, -7.131], [-2.515, 2.423, -7.134], [-2.509, 7.462, -7.131], [0.002, 5.13, -7.131], [-2.512, 5.13, -7.129], [-5.034, 8.812, -6.318], [0.006, 3.776, -6.321], [-2.515, 3.773, -6.324], [-5.033, 3.777, -6.32], [0.007, 1.262, -6.142], [-5.033, 6.3, -6.14], [-2.513, 6.296, -6.143], [0.006, 6.296, -6.142], [-1.256, 3.778, -5.397], [-3.774, 8.807, -5.389], [1.261, 3.782, -5.39], [-3.77, 3.774, -5.392], [-6.291, 6.296, -5.29], [-3.772, 6.295, -5.294], [-1.255, 6.294, -5.293], [-1.252, 1.257, -5.296], [1.26, 5.029, -4.448], [-1.261, 2.527, -4.455], [-1.259, 5.024, -4.451], [-3.776, 2.525, -4.45], [-3.776, 7.559, -4.447], [1.26, 2.532, -4.451], [-3.775, 5.025, -4.453], [-6.296, 5.025, -4.451], [-5.036, 7.553, -3.561], [-7.553, 5.036, -3.561], [-2.518, 5.036, -3.561], [-2.518, 7.553, -3.561], [-5.036, 5.036, -3.561], [0.0, 2.518, -3.561], [0.0, 5.036, -3.561], [-2.518, 2.518, -3.561], [-5.036, 8.812, -2.67], [0.0, 1.259, -2.67], [-2.518, 6.294, -2.67], [-5.036, 3.777, -2.67], [-5.036, 6.294, -2.67], [0.0, 3.777, -2.67], [0.0, 6.294, -2.67], [-2.518, 3.777, -2.67], [-3.777, 6.294, -1.78], [-3.777, 8.812, -1.78], [-1.259, 3.777, -1.78], [-1.259, 6.294, -1.78], [-3.777, 3.777, -1.78], [-6.294, 6.294, -1.78], [1.259, 3.777, -1.78], [-1.259, 1.259, -1.78], [-3.777, 7.553, -0.89], [-6.294, 5.036, -0.89], [-1.259, 5.036, -0.89], [-3.777, 2.518, -0.89], [-3.777, 5.036, -0.89], [-6.294, 7.553, -0.89], [1.259, 5.036, -0.89], [-1.259, 2.518, -0.89], [-2.518, 5.036, 0.0], [-2.518, 7.553, 0.0], [0.0, 2.518, 0.0], [0.0, 5.036, 0.0], [-2.518, 2.518, 0.0], [-5.036, 5.036, 0.0], [-5.036, 7.553, 0.0], [-7.553, 5.036, 0.0], [-2.518, 6.294, 0.89], [-5.036, 3.777, 0.89], [0.0, 3.777, 0.89], [0.0, 6.294, 0.89], [-2.518, 3.777, 0.89], [-5.036, 6.294, 0.89], [-5.036, 8.812, 0.89], [0.0, 1.259, 0.89], [-1.259, 3.777, 1.78], [-1.259, 6.294, 1.78], [-6.294, 6.294, 1.78], [1.259, 3.777, 1.78], [-1.259, 1.259, 1.78], [-3.777, 3.777, 1.78], [-3.777, 6.294, 1.78], [-3.777, 8.812, 1.78], [-1.259, 5.036, 2.67], [-1.259, 7.553, 2.67], [-6.294, 7.553, 2.67], [1.259, 5.036, 2.67], [-1.259, 2.518, 2.67], [-3.777, 5.036, 2.67], [-3.777, 7.553, 2.67], [-6.294, 5.036, 2.67], [0.0, 2.518, 3.561], [0.0, 5.036, 3.561], [-5.036, 5.036, 3.561], [-5.036, 7.553, 3.561], [-7.553, 5.036, 3.561], [-2.518, 2.518, 3.561], [-2.518, 5.036, 3.561], [-2.518, 7.553, 3.561], [-5.034, 3.79, 4.448], [-5.027, 6.28, 4.447], [-2.514, 6.279, 4.451], [0.004, 3.791, 4.449], [0.003, 1.246, 4.447], [0.0, 6.28, 4.448], [-5.032, 8.826, 4.447], [-2.514, 3.791, 4.446], [-3.773, 6.279, 5.338], [1.263, 3.792, 5.336], [-1.257, 1.247, 5.337], [-1.255, 6.283, 5.339], [-3.774, 3.792, 5.335], [-6.289, 6.28, 5.335], [-3.774, 8.825, 5.338], [-1.258, 3.791, 5.334], [-3.773, 7.551, 6.178], [-1.256, 2.521, 6.179], [-1.259, 7.555, 6.178], [1.262, 2.518, 6.176], [1.259, 5.035, 6.282], [-6.291, 5.037, 6.282], [-3.768, 5.036, 6.285], [-1.252, 5.037, 6.284], [-2.515, 7.556, 7.033], [0.002, 2.52, 7.031], [-2.517, 2.524, 7.028], [-5.033, 7.553, 7.028], [0.004, 5.042, 7.211], [-5.031, 5.03, 7.211], [0.001, -0.001, 7.212], [-2.51, 5.039, 7.214], [0.004, 6.394, 8.018], [-2.51, 3.686, 8.021], [-5.03, 3.68, 8.024], [0.01, 1.353, 8.02], [-5.034, 8.714, 8.022], [-5.033, 6.39, 8.02], [-2.514, 6.392, 8.024], [0.009, 3.69, 8.021], [-1.251, 3.327, 8.827], [-1.253, 6.752, 8.826], [-3.775, 8.359, 8.826], [-6.289, 6.75, 8.828], [-3.774, 6.746, 8.834], [-3.768, 3.327, 8.829], [-1.252, 1.716, 8.82], [1.264, 3.329, 8.839], [-3.779, 8.79, 9.843], [-3.776, 6.318, 9.843], [-3.768, 3.757, 9.838], [-1.253, 6.31, 9.847], [-1.25, 3.766, 9.85], [-1.247, 1.289, 9.83], [1.266, 3.765, 9.845], [-6.282, 6.314, 9.848], [-6.261, 5.188, 11.905], [-1.849, 3.918, 11.921], [-0.601, 6.433, 11.922], [-4.996, 7.703, 11.944], [-3.8, 5.434, 12.973], [0.608, 4.177, 12.98], [-2.54, 7.957, 12.977], [-0.651, 1.654, 12.983], [-4.595, 9.301, 14.235], [-2.712, 2.996, 14.234], [-1.455, 5.513, 14.237], [-5.857, 6.776, 14.242], [-0.298, 3.179, 15.397], [0.961, 5.697, 15.398], [-3.441, 6.959, 15.396], [-4.699, 4.44, 15.395], [-5.454, 8.355, 16.586], [-6.713, 5.836, 16.588], [-1.049, 7.093, 16.588], [-2.307, 4.576, 16.588], [-3.052, 8.499, 17.77], [-4.311, 5.981, 17.77], [-1.166, 2.203, 17.773], [0.093, 4.72, 17.773], [-3.17, 3.607, 18.955], [-1.911, 6.125, 18.956], [1.238, 2.351, 18.952], [2.496, 4.867, 18.954], [-0.777, 3.743, 20.148], [0.483, 6.259, 20.148], [-3.92, 7.52, 20.145], [-5.179, 5.002, 20.146]]}, "structure_relaxed_in_r2scan": {"lattice_angstrom": [[2.518, 5.035, 0.0], [-7.553, 5.035, 0.0], [-0.487, -0.746, 34.479]], "species": ["Pd", "Pd", "Pd", "Pd", "Pd", "Pd", "Pd", "Pd", "Pd", "Pd", "Pd", "Pd", "H", "H", "H", "H", "H", "H", "H", "H", "C", "C", "C", "C", "C", "C", "C", "C", "C", "C", "C", "C", "C", "C", "C", "C", "C", "C", "C", "C", "C", "C", "C", "C", "C", "C", "C", "C", "C", "C", "C", "C", "C", "C", "C", "C", "C", "C", "C", "C", "C", "C", "C", "C", "C", "C", "C", "C", "C", "C", "C", "C", "C", "C", "C", "C", "C", "C", "C", "C", "C", "C", "C", "C", "C", "C", "C", "C", "C", "C", "C", "C", "C", "C", "C", "C", "C", "C", "C", "C", "C", "C", "C", "C", "C", "C", "C", "C", "C", "C", "C", "C", "C", "C", "C", "C", "C", "C", "C", "C", "C", "C", "C", "C", "C", "C", "C", "C", "C", "C", "C", "C", "C", "C", "C", "C", "C", "C", "C", "C", "C", "C", "C", "C", "C", "C", "C", "C", "C", "C", "C", "C", "C", "C", "C", "C", "C", "C", "C", "C", "C", "C", "C", "C", "C", "C", "C", "C", "C", "C", "C", "C", "C", "C", "C", "C", "C", "C", "C", "C", "H", "H", "H", "H", "H", "H", "H", "H", "Pd", "Pd", "Pd", "Pd", "Pd", "Pd", "Pd", "Pd", "Pd", "Pd", "Pd", "Pd", "Pd", "Pd", "Pd", "Pd", "Pd", "Pd", "Pd", "Pd", "Pd", "Pd", "Pd", "Pd", "Pd", "Pd", "Pd", "Pd", "Pd", "Pd", "Pd", "Pd"], "cartesian_positions_angstrom": [[0.824, 2.17, -13.283], [-3.584, 3.428, -13.287], [2.082, 4.681, -13.28], [-2.325, 5.944, -13.283], [-5.637, 4.811, -12.031], [0.023, 6.058, -12.034], [-4.376, 7.332, -12.033], [-1.235, 3.546, -12.026], [-0.068, 1.25, -10.996], [-1.938, 7.557, -10.986], [-3.202, 5.035, -10.985], [1.201, 3.764, -10.967], [-1.256, 7.538, -8.952], [-3.782, 5.044, -8.958], [1.252, 5.053, -8.964], [-6.297, 7.534, -8.958], [-6.293, 5.06, -8.952], [-3.78, 7.522, -8.957], [-1.26, 2.494, -8.96], [-1.261, 5.06, -8.958], [-6.295, 5.483, -7.938], [-3.78, 7.104, -7.941], [1.249, 5.483, -7.943], [-1.261, 7.1, -7.93], [-6.296, 7.104, -7.936], [-3.773, 5.485, -7.936], [-1.261, 2.069, -7.946], [-1.262, 5.481, -7.945], [-0.004, 2.425, -7.133], [-5.032, 5.126, -7.134], [-0.008, 0.096, -7.139], [-5.038, 7.464, -7.13], [-2.517, 2.429, -7.132], [-2.522, 7.46, -7.13], [-0.006, 5.121, -7.133], [-2.516, 5.126, -7.13], [-5.04, 8.818, -6.33], [0.001, 3.773, -6.323], [-2.515, 3.777, -6.322], [-5.039, 3.776, -6.325], [-0.007, 1.258, -6.14], [-5.035, 6.294, -6.142], [-2.515, 6.293, -6.138], [-0.004, 6.291, -6.146], [-1.256, 3.775, -5.393], [-3.783, 8.815, -5.399], [1.259, 3.77, -5.394], [-3.778, 3.781, -5.398], [-6.297, 6.292, -5.298], [-3.776, 6.293, -5.293], [-1.256, 6.297, -5.289], [-1.266, 1.26, -5.292], [1.259, 5.023, -4.453], [-1.259, 2.527, -4.45], [-1.259, 5.026, -4.452], [-3.777, 2.533, -4.452], [-3.776, 7.564, -4.454], [1.258, 2.522, -4.45], [-3.776, 5.026, -4.45], [-6.295, 5.027, -4.451], [-5.036, 7.553, -3.561], [-7.553, 5.036, -3.561], [-2.518, 5.036, -3.561], [-2.518, 7.553, -3.561], [-5.036, 5.036, -3.561], [0.0, 2.518, -3.561], [0.0, 5.036, -3.561], [-2.518, 2.518, -3.561], [-5.036, 8.812, -2.67], [0.0, 1.259, -2.67], [-2.518, 6.294, -2.67], [-5.036, 3.777, -2.67], [-5.036, 6.294, -2.67], [0.0, 3.777, -2.67], [0.0, 6.294, -2.67], [-2.518, 3.777, -2.67], [-3.777, 6.294, -1.78], [-3.777, 8.812, -1.78], [-1.259, 3.777, -1.78], [-1.259, 6.294, -1.78], [-3.777, 3.777, -1.78], [-6.294, 6.294, -1.78], [1.259, 3.777, -1.78], [-1.259, 1.259, -1.78], [-3.777, 7.553, -0.89], [-6.294, 5.036, -0.89], [-1.259, 5.036, -0.89], [-3.777, 2.518, -0.89], [-3.777, 5.036, -0.89], [-6.294, 7.553, -0.89], [1.259, 5.036, -0.89], [-1.259, 2.518, -0.89], [-2.518, 5.036, 0.0], [-2.518, 7.553, 0.0], [0.0, 2.518, 0.0], [0.0, 5.036, 0.0], [-2.518, 2.518, 0.0], [-5.036, 5.036, 0.0], [-5.036, 7.553, 0.0], [-7.553, 5.036, 0.0], [-2.518, 6.294, 0.89], [-5.036, 3.777, 0.89], [0.0, 3.777, 0.89], [0.0, 6.294, 0.89], [-2.518, 3.777, 0.89], [-5.036, 6.294, 0.89], [-5.036, 8.812, 0.89], [0.0, 1.259, 0.89], [-1.259, 3.777, 1.78], [-1.259, 6.294, 1.78], [-6.294, 6.294, 1.78], [1.259, 3.777, 1.78], [-1.259, 1.259, 1.78], [-3.777, 3.777, 1.78], [-3.777, 6.294, 1.78], [-3.777, 8.812, 1.78], [-1.259, 5.036, 2.67], [-1.259, 7.553, 2.67], [-6.294, 7.553, 2.67], [1.259, 5.036, 2.67], [-1.259, 2.518, 2.67], [-3.777, 5.036, 2.67], [-3.777, 7.553, 2.67], [-6.294, 5.036, 2.67], [0.0, 2.518, 3.561], [0.0, 5.036, 3.561], [-5.036, 5.036, 3.561], [-5.036, 7.553, 3.561], [-7.553, 5.036, 3.561], [-2.518, 2.518, 3.561], [-2.518, 5.036, 3.561], [-2.518, 7.553, 3.561], [-5.04, 3.79, 4.448], [-5.038, 6.281, 4.45], [-2.518, 6.28, 4.449], [0.003, 3.791, 4.449], [-0.004, 1.245, 4.448], [0.002, 6.281, 4.449], [-5.041, 8.826, 4.449], [-2.517, 3.791, 4.45], [-3.778, 6.284, 5.336], [1.258, 3.787, 5.344], [-1.26, 1.241, 5.342], [-1.258, 6.281, 5.335], [-3.779, 3.788, 5.336], [-6.298, 6.28, 5.337], [-3.781, 8.828, 5.337], [-1.256, 3.788, 5.337], [-3.778, 7.556, 6.177], [-1.259, 2.516, 6.176], [-1.259, 7.551, 6.176], [1.256, 2.513, 6.181], [1.257, 5.032, 6.291], [-6.298, 5.037, 6.286], [-3.774, 5.036, 6.28], [-1.262, 5.036, 6.281], [-2.519, 7.552, 7.029], [-0.003, 2.517, 7.031], [-2.517, 2.515, 7.027], [-5.037, 7.55, 7.029], [-0.007, 5.033, 7.214], [-5.034, 5.034, 7.209], [-0.001, -0.006, 7.22], [-2.518, 5.034, 7.212], [-0.003, 6.383, 8.021], [-2.524, 3.685, 8.018], [-5.039, 3.687, 8.02], [0.002, 1.348, 8.022], [-5.038, 8.714, 8.026], [-5.033, 6.382, 8.021], [-2.522, 6.383, 8.021], [0.001, 3.685, 8.024], [-1.263, 3.324, 8.817], [-1.262, 6.742, 8.824], [-3.777, 8.363, 8.83], [-6.292, 6.746, 8.821], [-3.778, 6.743, 8.832], [-3.78, 3.324, 8.827], [-1.26, 1.706, 8.824], [1.258, 3.33, 8.838], [-3.777, 8.794, 9.85], [-3.776, 6.317, 9.845], [-3.781, 3.746, 9.84], [-1.267, 6.3, 9.843], [-1.256, 3.762, 9.839], [-1.26, 1.285, 9.839], [1.257, 3.756, 9.851], [-6.291, 6.318, 9.844], [-6.219, 5.188, 11.869], [-1.816, 3.915, 11.887], [-0.563, 6.429, 11.89], [-4.949, 7.705, 11.897], [-3.782, 5.407, 12.928], [0.619, 4.14, 12.936], [-2.522, 7.93, 12.937], [-0.641, 1.619, 12.937], [-4.579, 9.306, 14.183], [-2.692, 3.006, 14.187], [-1.432, 5.521, 14.191], [-5.839, 6.782, 14.185], [-0.296, 3.18, 15.332], [0.964, 5.698, 15.333], [-3.442, 6.961, 15.327], [-4.699, 4.443, 15.33], [-5.462, 8.352, 16.517], [-6.721, 5.835, 16.516], [-1.058, 7.093, 16.518], [-2.316, 4.574, 16.519], [-3.064, 8.508, 17.692], [-4.322, 5.991, 17.691], [-1.177, 2.211, 17.694], [0.082, 4.73, 17.693], [-3.184, 3.628, 18.866], [-1.923, 6.145, 18.867], [1.222, 2.369, 18.867], [2.481, 4.887, 18.866], [-0.801, 3.761, 20.054], [0.46, 6.278, 20.056], [-3.947, 7.54, 20.051], [-5.205, 5.023, 20.052]]}}, {"contact_face": "(311)", "contact_strains_percent": [5.2, -4.8], "area_angstrom2": 76.1, "formula": "C240H24Pd66", "electron_barrier_eV": 4.92, "hole_barrier_eV": 0.38, "interface_energy_J_per_m2": 1.71, "k_mesh": [6, 2, 1], "largest_force_eV_per_angstrom": 0.324, "relaxation_settled": true, "thickest_mixed_layer_angstrom": 0.0, "contact_atoms": 66, "contact_atoms_over_3.6_angstrom_from_the_semiconductors": 54, "structure_from_the_learned_potential": {"lattice_angstrom": [[-5.035, 0.0, 0.0], [-5.035, -15.106, 0.0], [-2.185, -3.234, 34.681]], "species": ["Pd", "Pd", "Pd", "Pd", "Pd", "Pd", "Pd", "Pd", "Pd", "H", "H", "H", "H", "H", "H", "C", "C", "C", "C", "C", "C", "C", "C", "C", "C", "C", "C", "C", "C", "C", "C", "C", "C", "C", "C", "C", "C", "C", "C", "C", "C", "C", "C", "C", "C", "C", "C", "C", "C", "C", "C", "C", "C", "C", "C", "C", "C", "C", "C", "C", "C", "C", "C", "C", "C", "C", "C", "C", "C", "C", "C", "C", "C", "C", "C", "C", "C", "C", "C", "C", "C", "C", "C", "C", "C", "C", "C", "C", "C", "C", "C", "C", "C", "C", "C", "C", "C", "C", "C", "C", "C", "C", "C", "C", "C", "C", "C", "C", "C", "C", "C", "C", "C", "C", "C", "C", "C", "C", "C", "C", "C", "C", "C", "C", "C", "C", "C", "C", "C", "C", "C", "C", "C", "C", "C", "H", "H", "H", "H", "H", "H", "Pd", "Pd", "Pd", "Pd", "Pd", "Pd", "Pd", "Pd", "Pd", "Pd", "Pd", "Pd", "Pd", "Pd", "Pd", "Pd", "Pd", "Pd", "Pd", "Pd", "Pd", "Pd", "Pd", "Pd", "Pd", "Pd", "Pd", "Pd", "Pd", "Pd", "Pd", "Pd", "Pd", "H", "H", "H", "H", "H", "H", "C", "C", "C", "C", "C", "C", "C", "C", "C", "C", "C", "C", "C", "C", "C", "C", "C", "C", "C", "C", "C", "C", "C", "C", "C", "C", "C", "C", "C", "C", "C", "C", "C", "C", "C", "C", "C", "C", "C", "C", "C", "C", "C", "C", "C", "C", "C", "C", "C", "C", "C", "C", "C", "C", "C", "C", "C", "C", "C", "C", "C", "C", "C", "C", "C", "C", "C", "C", "C", "C", "C", "C", "C", "C", "C", "C", "C", "C", "C", "C", "C", "C", "C", "C", "C", "C", "C", "C", "C", "C", "C", "C", "C", "C", "C", "C", "C", "C", "C", "C", "C", "C", "C", "C", "C", "C", "C", "C", "C", "C", "C", "C", "C", "C", "C", "C", "C", "C", "C", "C", "H", "H", "H", "H", "H", "H", "Pd", "Pd", "Pd", "Pd", "Pd", "Pd", "Pd", "Pd", "Pd", "Pd", "Pd", "Pd", "Pd", "Pd", "Pd", "Pd", "Pd", "Pd", "Pd", "Pd", "Pd", "Pd", "Pd", "Pd"], "cartesian_positions_angstrom": [[-6.68, -5.189, -14.276], [-3.326, -0.152, -14.294], [-2.486, -2.674, -14.29], [-4.113, -4.47, -13.002], [-3.271, -6.985, -12.988], [-4.945, -1.949, -12.997], [-1.602, -3.841, -11.991], [-5.8, -6.36, -11.969], [-2.438, -1.324, -12.011], [-6.317, -3.78, -9.85], [-3.753, -6.297, -9.848], [-3.744, -1.259, -9.845], [-6.298, -6.299, -9.858], [-3.75, -3.778, -9.834], [-1.297, -1.255, -9.849], [-3.325, -1.263, -8.831], [-3.324, -6.297, -8.836], [-3.321, -3.775, -8.825], [-1.712, -1.256, -8.83], [-6.752, -3.777, -8.826], [-6.743, -6.293, -8.837], [-3.68, -5.038, -8.024], [-3.678, -0.007, -8.019], [-6.397, -5.036, -8.019], [-3.687, -7.558, -8.029], [-1.353, -2.514, -8.024], [-3.68, -2.512, -8.015], [-2.515, -0.008, -7.029], [-2.515, -2.512, -7.03], [-2.525, -5.032, -7.034], [-5.038, -5.036, -7.211], [-2.52, -7.556, -7.037], [-5.038, -2.518, -7.208], [-2.518, -1.261, -6.177], [-2.514, -3.777, -6.175], [-5.043, -6.3, -6.291], [-5.031, -3.784, -6.283], [-2.526, -6.294, -6.183], [-5.035, -1.26, -6.278], [-1.244, -3.778, -5.34], [-3.787, -1.255, -5.338], [-1.248, -1.262, -5.338], [-3.797, -6.294, -5.344], [-3.783, -3.775, -5.337], [-6.29, -6.294, -5.346], [-3.788, -5.037, -4.45], [-6.283, -5.038, -4.449], [-3.787, 0.005, -4.448], [-1.247, -0.002, -4.449], [-1.248, -2.522, -4.448], [-3.788, -2.517, -4.449], [-5.036, -5.036, -3.561], [-5.036, -2.518, -3.561], [-2.518, -5.036, -3.561], [-2.518, -2.518, -3.561], [-2.518, 0.0, -3.561], [0.0, 0.0, -3.561], [-5.036, -3.777, -2.67], [-5.036, -1.259, -2.67], [-2.518, -3.777, -2.67], [-2.518, -1.259, -2.67], [-5.036, -6.294, -2.67], [-2.518, -6.294, -2.67], [-3.777, -6.294, -1.78], [-3.777, -3.777, -1.78], [-6.294, -6.294, -1.78], [-6.294, -3.777, -1.78], [-1.259, -1.259, -1.78], [-3.777, -1.259, -1.78], [-3.777, -5.036, -0.89], [-3.777, -2.518, -0.89], [-6.294, -5.036, -0.89], [-1.259, -2.518, -0.89], [-1.259, 0.0, -0.89], [-3.777, 0.0, -0.89], [-2.518, -7.553, 0.0], [-2.518, -5.036, 0.0], [-5.036, -7.553, 0.0], [-5.036, -5.036, 0.0], [-5.036, -2.518, 0.0], [-2.518, -2.518, 0.0], [-2.518, -6.294, 0.89], [-2.518, -3.777, 0.89], [-5.036, -6.294, 0.89], [-5.036, -3.777, 0.89], [-5.036, -1.259, 0.89], [-2.518, -1.259, 0.89], [-3.777, -1.259, 1.78], [-6.294, -6.294, 1.78], [-1.259, -1.259, 1.78], [-3.777, -6.294, 1.78], [-3.777, -3.777, 1.78], [-1.259, -3.777, 1.78], [-6.294, -7.553, 2.67], [-6.294, -5.036, 2.67], [-3.777, -7.553, 2.67], [-3.777, -5.036, 2.67], [-3.777, -2.518, 2.67], [-1.259, -2.518, 2.67], [-2.518, -2.518, 3.561], [-5.036, -7.553, 3.561], [-5.036, -2.518, 3.561], [-2.518, -7.553, 3.561], [-2.518, -5.036, 3.561], [-5.036, -5.036, 3.561], [-5.042, -3.781, 4.449], [-2.506, -1.258, 4.453], [-2.51, -6.294, 4.448], [-2.51, -3.781, 4.449], [-5.041, -6.294, 4.447], [-5.034, -1.259, 4.452], [-3.776, -6.296, 5.289], [-3.776, -3.774, 5.292], [-1.252, -1.26, 5.396], [-6.294, -3.78, 5.39], [-3.77, -1.258, 5.291], [-6.294, -6.296, 5.382], [-1.255, -0.0, 6.329], [-3.769, -5.038, 6.143], [-1.258, -2.518, 6.312], [-3.776, -2.517, 6.146], [-6.294, -5.039, 6.314], [-6.295, -7.553, 6.316], [-4.937, -2.521, 7.129], [-2.614, -2.515, 7.132], [-2.609, 0.006, 7.141], [0.1, 0.001, 7.138], [-2.608, -5.037, 7.135], [-4.939, -5.04, 7.126], [-2.974, -1.259, 7.94], [-4.583, -6.294, 7.946], [0.454, -1.266, 7.942], [-2.972, -3.775, 7.941], [-2.965, -6.296, 7.948], [-4.59, -3.781, 7.944], [-5.005, -1.266, 8.952], [-5.021, -6.296, 8.958], [-2.54, -1.258, 8.964], [-2.531, -6.301, 8.965], [-5.017, -3.774, 8.955], [-2.537, -3.771, 8.967], [-6.358, -6.227, 11.051], [-2.956, -1.177, 11.108], [-2.14, -3.703, 11.08], [-3.85, -5.599, 12.081], [-0.469, -0.56, 12.123], [-4.672, -3.075, 12.107], [-6.316, -4.885, 13.364], [-5.474, -7.396, 13.369], [-2.108, -2.364, 13.388], [-4.627, -1.703, 14.529], [-2.959, -6.741, 14.51], [-3.798, -4.226, 14.51], [-1.285, -3.547, 15.708], [-2.114, -1.023, 15.727], [-5.484, -6.064, 15.704], [-2.979, -5.394, 16.884], [-3.814, -2.875, 16.89], [-4.643, -0.352, 16.904], [-4.667, -7.241, 18.065], [-5.509, -4.725, 18.057], [-1.307, -2.204, 18.065], [-3.827, -1.524, 19.264], [-2.154, -6.561, 19.262], [-2.993, -4.045, 19.258], [-9.196, -12.735, -14.279], [-5.831, -7.703, -14.259], [-4.989, -10.215, -14.256], [-6.629, -12.024, -12.996], [-5.795, -14.538, -13.01], [-7.453, -9.5, -12.97], [-4.128, -11.396, -11.973], [-8.343, -13.921, -11.998], [-4.948, -8.873, -11.944], [-8.8, -11.336, -9.864], [-6.311, -13.843, -9.843], [-6.313, -8.813, -9.851], [-8.78, -13.854, -9.847], [-6.32, -11.332, -9.85], [-3.765, -8.813, -9.862], [-6.752, -8.814, -8.839], [-6.739, -13.851, -8.832], [-6.746, -11.335, -8.839], [-3.332, -8.817, -8.844], [-8.363, -11.334, -8.838], [-8.344, -13.854, -8.825], [-6.388, -12.592, -8.023], [-6.389, -7.554, -8.028], [-8.709, -12.595, -8.023], [-6.386, -15.112, -8.016], [-3.69, -10.075, -8.027], [-6.391, -10.073, -8.027], [-5.038, -7.556, -7.215], [-5.041, -10.073, -7.212], [-5.031, -12.591, -7.212], [-7.546, -12.59, -7.035], [-5.03, -15.109, -7.207], [-7.557, -10.067, -7.037], [-5.039, -8.813, -6.286], [-5.033, -11.329, -6.288], [-7.554, -13.849, -6.178], [-7.55, -11.33, -6.182], [-5.041, -13.841, -6.283], [-7.555, -8.812, -6.183], [-3.786, -11.332, -5.343], [-6.283, -8.81, -5.348], [-3.793, -8.814, -5.349], [-6.288, -13.85, -5.338], [-6.281, -11.329, -5.342], [-8.825, -13.848, -5.344], [-6.282, -12.588, -4.45], [-8.823, -12.59, -4.45], [-6.279, -7.553, -4.451], [-3.792, -7.556, -4.453], [-3.792, -10.07, -4.452], [-6.278, -10.067, -4.452], [-7.553, -12.589, -3.561], [-7.553, -10.071, -3.561], [-5.035, -12.589, -3.561], [-5.035, -10.071, -3.561], [-5.035, -7.553, -3.561], [-2.518, -7.553, -3.561], [-7.553, -11.33, -2.67], [-7.553, -8.812, -2.67], [-5.035, -11.33, -2.67], [-5.035, -8.812, -2.67], [-7.553, -13.848, -2.67], [-5.035, -13.848, -2.67], [-6.294, -13.848, -1.78], [-6.294, -11.33, -1.78], [-8.812, -13.848, -1.78], [-8.812, -11.33, -1.78], [-3.777, -8.812, -1.78], [-6.294, -8.812, -1.78], [-6.294, -12.589, -0.89], [-6.294, -10.071, -0.89], [-8.812, -12.589, -0.89], [-3.777, -10.071, -0.89], [-3.777, -7.553, -0.89], [-6.294, -7.553, -0.89], [-5.035, -15.106, 0.0], [-5.035, -12.589, 0.0], [-7.553, -15.106, 0.0], [-7.553, -12.589, 0.0], [-7.553, -10.071, 0.0], [-5.035, -10.071, 0.0], [-5.035, -13.848, 0.89], [-5.035, -11.33, 0.89], [-7.553, -13.848, 0.89], [-7.553, -11.33, 0.89], [-7.553, -8.812, 0.89], [-5.035, -8.812, 0.89], [-6.294, -8.812, 1.78], [-8.812, -13.848, 1.78], [-3.777, -8.812, 1.78], [-6.294, -13.848, 1.78], [-6.294, -11.33, 1.78], [-3.777, -11.33, 1.78], [-8.812, -15.106, 2.67], [-8.812, -12.589, 2.67], [-6.294, -15.106, 2.67], [-6.294, -12.589, 2.67], [-6.294, -10.071, 2.67], [-3.777, -10.071, 2.67], [-5.035, -10.071, 3.561], [-7.553, -15.106, 3.561], [-7.553, -10.071, 3.561], [-5.035, -15.106, 3.561], [-5.035, -12.589, 3.561], [-7.553, -12.589, 3.561], [-7.55, -11.331, 4.452], [-5.039, -8.807, 4.448], [-5.045, -13.848, 4.448], [-5.044, -11.33, 4.452], [-7.54, -13.847, 4.449], [-7.542, -8.808, 4.45], [-6.292, -13.849, 5.4], [-6.298, -11.328, 5.396], [-3.774, -8.814, 5.291], [-8.815, -11.33, 5.291], [-6.29, -8.808, 5.39], [-8.81, -13.848, 5.294], [-3.777, -7.551, 6.144], [-6.292, -12.589, 6.326], [-3.77, -10.07, 6.146], [-6.295, -10.07, 6.314], [-8.807, -12.597, 6.146], [-8.806, -15.098, 6.147], [-7.649, -10.082, 7.134], [-4.936, -10.071, 7.129], [-4.943, -7.551, 7.131], [-2.613, -7.554, 7.132], [-4.937, -12.594, 7.138], [-7.646, -12.596, 7.14], [-4.582, -8.812, 7.938], [-8.0, -13.846, 7.948], [-2.963, -8.818, 7.944], [-4.575, -11.327, 7.936], [-4.574, -13.85, 7.938], [-8.004, -11.336, 7.951], [-7.574, -8.829, 8.956], [-7.581, -13.849, 8.963], [-5.022, -8.815, 8.962], [-4.993, -13.849, 8.954], [-7.578, -11.339, 8.961], [-5.007, -11.325, 8.961], [-8.862, -13.774, 11.12], [-5.498, -8.738, 11.077], [-4.668, -11.259, 11.1], [-6.356, -13.15, 12.109], [-2.994, -8.114, 12.101], [-7.189, -10.629, 12.111], [-8.819, -12.425, 13.4], [-7.978, -14.947, 13.405], [-4.625, -9.91, 13.386], [-7.145, -9.255, 14.522], [-5.462, -14.288, 14.536], [-6.301, -11.772, 14.53], [-3.789, -11.092, 15.726], [-4.637, -8.577, 15.715], [-7.982, -13.608, 15.735], [-5.477, -12.939, 16.909], [-6.322, -10.424, 16.902], [-7.17, -7.909, 16.891], [-7.171, -14.786, 18.083], [-8.008, -12.269, 18.087], [-3.82, -9.756, 18.076], [-6.346, -9.078, 19.27], [-4.656, -14.107, 19.282], [-5.496, -11.592, 19.282]]}, "structure_relaxed_in_r2scan": {"lattice_angstrom": [[-5.035, 0.0, 0.0], [-5.035, -15.106, 0.0], [-2.176, -3.194, 34.605]], "species": ["Pd", "Pd", "Pd", "Pd", "Pd", "Pd", "Pd", "Pd", "Pd", "H", "H", "H", "H", "H", "H", "C", "C", "C", "C", "C", "C", "C", "C", "C", "C", "C", "C", "C", "C", "C", "C", "C", "C", "C", "C", "C", "C", "C", "C", "C", "C", "C", "C", "C", "C", "C", "C", "C", "C", "C", "C", "C", "C", "C", "C", "C", "C", "C", "C", "C", "C", "C", "C", "C", "C", "C", "C", "C", "C", "C", "C", "C", "C", "C", "C", "C", "C", "C", "C", "C", "C", "C", "C", "C", "C", "C", "C", "C", "C", "C", "C", "C", "C", "C", "C", "C", "C", "C", "C", "C", "C", "C", "C", "C", "C", "C", "C", "C", "C", "C", "C", "C", "C", "C", "C", "C", "C", "C", "C", "C", "C", "C", "C", "C", "C", "C", "C", "C", "C", "C", "C", "C", "C", "C", "C", "H", "H", "H", "H", "H", "H", "Pd", "Pd", "Pd", "Pd", "Pd", "Pd", "Pd", "Pd", "Pd", "Pd", "Pd", "Pd", "Pd", "Pd", "Pd", "Pd", "Pd", "Pd", "Pd", "Pd", "Pd", "Pd", "Pd", "Pd", "Pd", "Pd", "Pd", "Pd", "Pd", "Pd", "Pd", "Pd", "Pd", "H", "H", "H", "H", "H", "H", "C", "C", "C", "C", "C", "C", "C", "C", "C", "C", "C", "C", "C", "C", "C", "C", "C", "C", "C", "C", "C", "C", "C", "C", "C", "C", "C", "C", "C", "C", "C", "C", "C", "C", "C", "C", "C", "C", "C", "C", "C", "C", "C", "C", "C", "C", "C", "C", "C", "C", "C", "C", "C", "C", "C", "C", "C", "C", "C", "C", "C", "C", "C", "C", "C", "C", "C", "C", "C", "C", "C", "C", "C", "C", "C", "C", "C", "C", "C", "C", "C", "C", "C", "C", "C", "C", "C", "C", "C", "C", "C", "C", "C", "C", "C", "C", "C", "C", "C", "C", "C", "C", "C", "C", "C", "C", "C", "C", "C", "C", "C", "C", "C", "C", "C", "C", "C", "C", "C", "C", "H", "H", "H", "H", "H", "H", "Pd", "Pd", "Pd", "Pd", "Pd", "Pd", "Pd", "Pd", "Pd", "Pd", "Pd", "Pd", "Pd", "Pd", "Pd", "Pd", "Pd", "Pd", "Pd", "Pd", "Pd", "Pd", "Pd", "Pd"], "cartesian_positions_angstrom": [[-6.679, -5.192, -14.254], [-3.322, -0.154, -14.266], [-2.484, -2.674, -14.265], [-4.101, -4.487, -12.952], [-3.258, -7.003, -12.94], [-4.94, -1.968, -12.958], [-1.614, -3.843, -11.96], [-5.807, -6.362, -11.941], [-2.456, -1.326, -11.967], [-6.291, -3.776, -9.846], [-3.741, -6.292, -9.844], [-3.765, -1.252, -9.844], [-6.319, -6.288, -9.848], [-3.741, -3.775, -9.84], [-1.273, -1.256, -9.839], [-3.332, -1.253, -8.832], [-3.33, -6.299, -8.828], [-3.327, -3.774, -8.826], [-1.708, -1.253, -8.826], [-6.739, -3.774, -8.83], [-6.747, -6.296, -8.824], [-3.688, -5.037, -8.023], [-3.687, 0.007, -8.025], [-6.382, -5.036, -8.026], [-3.688, -7.558, -8.019], [-1.347, -2.516, -8.025], [-3.687, -2.513, -8.022], [-2.518, 0.006, -7.029], [-2.517, -2.52, -7.029], [-2.518, -5.037, -7.026], [-5.037, -5.038, -7.214], [-2.52, -7.552, -7.027], [-5.036, -2.52, -7.214], [-2.518, -1.257, -6.184], [-2.518, -3.776, -6.178], [-5.036, -6.296, -6.284], [-5.035, -3.779, -6.288], [-2.519, -6.297, -6.178], [-5.035, -1.256, -6.291], [-1.244, -3.78, -5.344], [-3.79, -1.258, -5.344], [-1.246, -1.26, -5.344], [-3.789, -6.294, -5.338], [-3.792, -3.779, -5.342], [-6.283, -6.292, -5.34], [-3.792, -5.035, -4.449], [-6.279, -5.034, -4.449], [-3.79, 0.003, -4.454], [-1.246, 0.0, -4.454], [-1.246, -2.52, -4.454], [-3.789, -2.518, -4.454], [-5.036, -5.036, -3.561], [-5.036, -2.518, -3.561], [-2.518, -5.036, -3.561], [-2.518, -2.518, -3.561], [-2.518, 0.0, -3.561], [0.0, 0.0, -3.561], [-5.036, -3.777, -2.67], [-5.036, -1.259, -2.67], [-2.518, -3.777, -2.67], [-2.518, -1.259, -2.67], [-5.036, -6.294, -2.67], [-2.518, -6.294, -2.67], [-3.777, -6.294, -1.78], [-3.777, -3.777, -1.78], [-6.294, -6.294, -1.78], [-6.294, -3.777, -1.78], [-1.259, -1.259, -1.78], [-3.777, -1.259, -1.78], [-3.777, -5.036, -0.89], [-3.777, -2.518, -0.89], [-6.294, -5.036, -0.89], [-1.259, -2.518, -0.89], [-1.259, 0.0, -0.89], [-3.777, 0.0, -0.89], [-2.518, -7.553, 0.0], [-2.518, -5.036, 0.0], [-5.036, -7.553, 0.0], [-5.036, -5.036, 0.0], [-5.036, -2.518, 0.0], [-2.518, -2.518, 0.0], [-2.518, -6.294, 0.89], [-2.518, -3.777, 0.89], [-5.036, -6.294, 0.89], [-5.036, -3.777, 0.89], [-5.036, -1.259, 0.89], [-2.518, -1.259, 0.89], [-3.777, -1.259, 1.78], [-6.294, -6.294, 1.78], [-1.259, -1.259, 1.78], [-3.777, -6.294, 1.78], [-3.777, -3.777, 1.78], [-1.259, -3.777, 1.78], [-6.294, -7.553, 2.67], [-6.294, -5.036, 2.67], [-3.777, -7.553, 2.67], [-3.777, -5.036, 2.67], [-3.777, -2.518, 2.67], [-1.259, -2.518, 2.67], [-2.518, -2.518, 3.561], [-5.036, -7.553, 3.561], [-5.036, -2.518, 3.561], [-2.518, -7.553, 3.561], [-2.518, -5.036, 3.561], [-5.036, -5.036, 3.561], [-5.047, -3.775, 4.45], [-2.508, -1.258, 4.448], [-2.507, -6.294, 4.45], [-2.508, -3.776, 4.451], [-5.044, -6.295, 4.45], [-5.047, -1.259, 4.449], [-3.776, -6.295, 5.292], [-3.778, -3.778, 5.292], [-1.26, -1.262, 5.389], [-6.295, -3.78, 5.396], [-3.777, -1.258, 5.288], [-6.294, -6.294, 5.393], [-1.26, 0.0, 6.312], [-3.777, -5.036, 6.141], [-1.259, -2.519, 6.32], [-3.781, -2.516, 6.138], [-6.294, -5.04, 6.325], [-6.294, -7.55, 6.324], [-4.951, -2.519, 7.132], [-2.605, -2.52, 7.129], [-2.607, 0.002, 7.127], [0.087, -0.005, 7.126], [-2.604, -5.036, 7.133], [-4.946, -5.034, 7.134], [-2.967, -1.259, 7.93], [-4.587, -6.293, 7.939], [0.444, -1.26, 7.942], [-2.973, -3.777, 7.929], [-2.966, -6.296, 7.936], [-4.592, -3.776, 7.945], [-5.01, -1.262, 8.955], [-5.004, -6.294, 8.959], [-2.522, -1.263, 8.947], [-2.547, -6.293, 8.957], [-5.006, -3.776, 8.96], [-2.537, -3.779, 8.952], [-6.352, -6.235, 11.042], [-2.961, -1.191, 11.074], [-2.142, -3.716, 11.059], [-3.868, -5.592, 12.048], [-0.49, -0.552, 12.074], [-4.696, -3.07, 12.06], [-6.327, -4.892, 13.356], [-5.488, -7.408, 13.355], [-2.12, -2.371, 13.371], [-4.644, -1.703, 14.486], [-2.976, -6.74, 14.472], [-3.814, -4.223, 14.474], [-1.29, -3.538, 15.685], [-2.121, -1.016, 15.696], [-5.491, -6.056, 15.68], [-2.982, -5.384, 16.852], [-3.814, -2.864, 16.857], [-4.644, -0.341, 16.865], [-4.666, -7.229, 18.024], [-5.506, -4.71, 18.02], [-1.302, -2.188, 18.025], [-3.812, -1.5, 19.235], [-2.141, -6.54, 19.232], [-2.977, -4.021, 19.229], [-9.195, -12.742, -14.257], [-5.828, -7.705, -14.24], [-4.988, -10.221, -14.242], [-6.617, -12.041, -12.946], [-5.787, -14.558, -12.96], [-7.444, -9.519, -12.933], [-4.135, -11.394, -11.947], [-8.35, -13.919, -11.962], [-4.96, -8.874, -11.928], [-8.793, -11.331, -9.85], [-6.323, -13.842, -9.848], [-6.329, -8.812, -9.845], [-8.81, -13.84, -9.847], [-6.329, -11.335, -9.85], [-3.748, -8.818, -9.851], [-6.744, -8.814, -8.824], [-6.739, -13.842, -8.834], [-6.739, -11.326, -8.834], [-3.33, -8.815, -8.829], [-8.357, -11.324, -8.828], [-8.363, -13.842, -8.831], [-6.378, -12.584, -8.023], [-6.385, -7.553, -8.019], [-8.721, -12.582, -8.026], [-6.383, -15.098, -8.022], [-3.687, -10.072, -8.019], [-6.382, -10.072, -8.016], [-5.037, -7.553, -7.216], [-5.033, -10.067, -7.213], [-5.031, -12.585, -7.214], [-7.549, -12.585, -7.027], [-5.033, -15.099, -7.215], [-7.552, -10.07, -7.027], [-5.036, -8.809, -6.288], [-5.035, -11.327, -6.286], [-7.55, -13.846, -6.178], [-7.552, -11.326, -6.179], [-5.034, -13.843, -6.286], [-7.554, -8.811, -6.183], [-3.789, -11.33, -5.341], [-6.283, -8.81, -5.344], [-3.789, -8.813, -5.343], [-6.278, -13.844, -5.34], [-6.281, -11.327, -5.34], [-8.824, -13.843, -5.344], [-6.278, -12.586, -4.45], [-8.828, -12.588, -4.45], [-6.28, -7.553, -4.452], [-3.791, -7.556, -4.451], [-3.791, -10.07, -4.451], [-6.28, -10.067, -4.452], [-7.553, -12.589, -3.561], [-7.553, -10.071, -3.561], [-5.035, -12.589, -3.561], [-5.035, -10.071, -3.561], [-5.035, -7.553, -3.561], [-2.518, -7.553, -3.561], [-7.553, -11.33, -2.67], [-7.553, -8.812, -2.67], [-5.035, -11.33, -2.67], [-5.035, -8.812, -2.67], [-7.553, -13.848, -2.67], [-5.035, -13.848, -2.67], [-6.294, -13.848, -1.78], [-6.294, -11.33, -1.78], [-8.812, -13.848, -1.78], [-8.812, -11.33, -1.78], [-3.777, -8.812, -1.78], [-6.294, -8.812, -1.78], [-6.294, -12.589, -0.89], [-6.294, -10.071, -0.89], [-8.812, -12.589, -0.89], [-3.777, -10.071, -0.89], [-3.777, -7.553, -0.89], [-6.294, -7.553, -0.89], [-5.035, -15.106, 0.0], [-5.035, -12.589, 0.0], [-7.553, -15.106, 0.0], [-7.553, -12.589, 0.0], [-7.553, -10.071, 0.0], [-5.035, -10.071, 0.0], [-5.035, -13.848, 0.89], [-5.035, -11.33, 0.89], [-7.553, -13.848, 0.89], [-7.553, -11.33, 0.89], [-7.553, -8.812, 0.89], [-5.035, -8.812, 0.89], [-6.294, -8.812, 1.78], [-8.812, -13.848, 1.78], [-3.777, -8.812, 1.78], [-6.294, -13.848, 1.78], [-6.294, -11.33, 1.78], [-3.777, -11.33, 1.78], [-8.812, -15.106, 2.67], [-8.812, -12.589, 2.67], [-6.294, -15.106, 2.67], [-6.294, -12.589, 2.67], [-6.294, -10.071, 2.67], [-3.777, -10.071, 2.67], [-5.035, -10.071, 3.561], [-7.553, -15.106, 3.561], [-7.553, -10.071, 3.561], [-5.035, -15.106, 3.561], [-5.035, -12.589, 3.561], [-7.553, -12.589, 3.561], [-7.542, -11.33, 4.447], [-5.045, -8.813, 4.451], [-5.044, -13.848, 4.446], [-5.046, -11.33, 4.449], [-7.545, -13.848, 4.445], [-7.543, -8.813, 4.45], [-6.294, -13.845, 5.383], [-6.296, -11.326, 5.389], [-3.776, -8.811, 5.292], [-8.811, -11.331, 5.288], [-6.294, -8.808, 5.394], [-8.812, -13.847, 5.282], [-3.776, -7.554, 6.141], [-6.297, -12.586, 6.313], [-3.77, -10.073, 6.138], [-6.296, -10.069, 6.32], [-8.809, -12.59, 6.135], [-8.814, -15.105, 6.134], [-7.638, -10.07, 7.136], [-4.948, -10.068, 7.127], [-4.948, -7.551, 7.132], [-2.605, -7.557, 7.133], [-4.948, -12.587, 7.124], [-7.642, -12.583, 7.13], [-4.579, -8.811, 7.928], [-7.997, -13.845, 7.937], [-2.96, -8.812, 7.948], [-4.583, -11.329, 7.927], [-4.588, -13.848, 7.93], [-7.994, -11.328, 7.948], [-7.581, -8.812, 8.963], [-7.564, -13.846, 8.95], [-5.007, -8.81, 8.953], [-5.021, -13.847, 8.944], [-7.577, -11.325, 8.962], [-5.027, -11.326, 8.946], [-8.854, -13.784, 11.079], [-5.504, -8.748, 11.054], [-4.662, -11.266, 11.072], [-6.372, -13.143, 12.073], [-3.019, -8.108, 12.054], [-7.212, -10.624, 12.067], [-8.832, -12.439, 13.379], [-7.993, -14.958, 13.38], [-4.636, -9.921, 13.369], [-7.161, -9.254, 14.481], [-5.48, -14.288, 14.493], [-6.316, -11.769, 14.49], [-3.794, -11.082, 15.697], [-4.644, -8.569, 15.687], [-7.989, -13.6, 15.7], [-5.477, -12.927, 16.87], [-6.321, -10.412, 16.866], [-7.173, -7.899, 16.856], [-7.169, -14.772, 18.036], [-8.004, -12.254, 18.041], [-3.815, -9.742, 18.034], [-6.331, -9.056, 19.241], [-4.643, -14.086, 19.248], [-5.481, -11.569, 19.25]]}}, {"contact_face": "(311)", "contact_strains_percent": [6.7, -6.1], "area_angstrom2": 50.7, "formula": "C160H16Pd44", "electron_barrier_eV": 4.89, "hole_barrier_eV": 0.41, "interface_energy_J_per_m2": 1.68, "k_mesh": [6, 4, 1], "largest_force_eV_per_angstrom": 0.28, "relaxation_settled": true, "thickest_mixed_layer_angstrom": 0.0, "contact_atoms": 44, "contact_atoms_over_3.6_angstrom_from_the_semiconductors": 36, "structure_from_the_learned_potential": {"lattice_angstrom": [[-5.035, 0.0, 0.0], [-2.518, -10.071, 0.0], [0.753, 3.345, 34.679]], "species": ["Pd", "Pd", "Pd", "Pd", "Pd", "Pd", "Pd", "Pd", "Pd", "Pd", "Pd", "Pd", "H", "H", "H", "H", "H", "H", "H", "H", "C", "C", "C", "C", "C", "C", "C", "C", "C", "C", "C", "C", "C", "C", "C", "C", "C", "C", "C", "C", "C", "C", "C", "C", "C", "C", "C", "C", "C", "C", "C", "C", "C", "C", "C", "C", "C", "C", "C", "C", "C", "C", "C", "C", "C", "C", "C", "C", "C", "C", "C", "C", "C", "C", "C", "C", "C", "C", "C", "C", "C", "C", "C", "C", "C", "C", "C", "C", "C", "C", "C", "C", "C", "C", "C", "C", "C", "C", "C", "C", "C", "C", "C", "C", "C", "C", "C", "C", "C", "C", "C", "C", "C", "C", "C", "C", "C", "C", "C", "C", "C", "C", "C", "C", "C", "C", "C", "C", "C", "C", "C", "C", "C", "C", "C", "C", "C", "C", "C", "C", "C", "C", "C", "C", "C", "C", "C", "C", "C", "C", "C", "C", "C", "C", "C", "C", "C", "C", "C", "C", "C", "C", "C", "C", "C", "C", "C", "C", "C", "C", "C", "C", "C", "C", "C", "C", "C", "C", "C", "C", "H", "H", "H", "H", "H", "H", "H", "H", "Pd", "Pd", "Pd", "Pd", "Pd", "Pd", "Pd", "Pd", "Pd", "Pd", "Pd", "Pd", "Pd", "Pd", "Pd", "Pd", "Pd", "Pd", "Pd", "Pd", "Pd", "Pd", "Pd", "Pd", "Pd", "Pd", "Pd", "Pd", "Pd", "Pd", "Pd", "Pd"], "cartesian_positions_angstrom": [[-6.473, -9.024, -13.405], [-3.314, -1.468, -13.398], [-2.683, -3.986, -13.396], [-2.063, -6.504, -13.398], [-3.809, -8.321, -12.112], [-5.034, -3.276, -12.088], [-0.65, -0.761, -12.09], [-4.418, -5.8, -12.088], [-6.299, -7.624, -11.117], [-2.487, -2.58, -11.105], [-1.866, -5.1, -11.105], [-3.159, -0.075, -11.106], [-6.286, -7.571, -8.958], [-3.77, -2.542, -8.953], [-1.258, -5.012, -8.967], [-3.774, -7.572, -8.95], [-3.771, -10.047, -8.951], [-6.279, -10.052, -8.955], [-3.779, -5.002, -8.952], [-1.264, -2.551, -8.957], [-3.768, -8.003, -7.943], [-3.77, -9.619, -7.941], [-3.771, -2.968, -7.939], [-6.286, -8.007, -7.934], [-3.774, -4.579, -7.942], [-1.256, -4.582, -7.943], [-1.257, -2.971, -7.939], [-6.286, -9.617, -7.935], [-5.022, -7.647, -7.132], [-2.509, -7.646, -7.131], [-2.512, -9.976, -7.13], [-5.035, -4.938, -7.132], [-5.03, -2.61, -7.13], [-2.516, -4.94, -7.133], [-5.029, -9.978, -7.129], [-2.514, -2.613, -7.127], [-5.034, -1.257, -6.316], [-5.039, -6.295, -6.321], [-2.52, -6.294, -6.318], [-2.513, -1.26, -6.316], [-2.514, -8.81, -6.141], [-5.029, -8.812, -6.142], [-5.035, -3.776, -6.14], [-2.519, -3.777, -6.14], [-1.256, -1.261, -5.385], [-3.774, -1.259, -5.388], [-3.779, -6.294, -5.391], [-6.294, -6.293, -5.392], [-3.773, -8.809, -5.292], [-3.776, -3.777, -5.291], [-6.292, -8.81, -5.294], [-1.259, -3.777, -5.292], [-3.775, -7.543, -4.448], [-3.775, -0.008, -4.45], [-3.776, -2.509, -4.45], [-6.297, -5.046, -4.448], [-6.292, -7.542, -4.45], [-3.779, -5.044, -4.451], [-1.256, -0.008, -4.449], [-1.261, -2.51, -4.449], [-5.036, -10.071, -3.561], [-5.036, -7.553, -3.561], [-5.036, -5.036, -3.561], [-2.518, -10.071, -3.561], [-2.518, -7.553, -3.561], [-2.518, -5.036, -3.561], [-2.518, -2.518, -3.561], [-5.036, -2.518, -3.561], [-5.036, -8.812, -2.67], [-5.036, -6.294, -2.67], [-5.036, -3.777, -2.67], [-2.518, -8.812, -2.67], [-2.518, -6.294, -2.67], [-2.518, -3.777, -2.67], [-2.518, -1.259, -2.67], [-5.036, -1.259, -2.67], [-1.259, -1.259, -1.78], [-3.777, -8.812, -1.78], [-3.777, -6.294, -1.78], [-3.777, -1.259, -1.78], [-6.294, -8.812, -1.78], [-6.294, -6.294, -1.78], [-1.259, -3.777, -1.78], [-3.777, -3.777, -1.78], [-3.777, -10.071, -0.89], [-3.777, -7.553, -0.89], [-3.777, -5.036, -0.89], [-3.777, 0.0, -0.89], [-6.294, -7.553, -0.89], [-6.294, -5.036, -0.89], [-1.259, -2.518, -0.89], [-3.777, -2.518, -0.89], [-5.036, -2.518, 0.0], [-2.518, -10.071, 0.0], [-2.518, -7.553, 0.0], [-2.518, -2.518, 0.0], [-5.036, -10.071, 0.0], [-5.036, -7.553, 0.0], [-5.036, -5.036, 0.0], [-2.518, -5.036, 0.0], [-5.036, -1.259, 0.89], [-2.518, -8.812, 0.89], [-2.518, -6.294, 0.89], [-2.518, -1.259, 0.89], [-5.036, -8.812, 0.89], [-5.036, -6.294, 0.89], [-5.036, -3.777, 0.89], [-2.518, -3.777, 0.89], [-3.777, -3.777, 1.78], [-3.777, -1.259, 1.78], [-6.294, -8.812, 1.78], [-1.259, -3.777, 1.78], [-1.259, -1.259, 1.78], [-3.777, -8.812, 1.78], [-3.777, -6.294, 1.78], [-6.294, -6.294, 1.78], [-3.777, -2.518, 2.67], [-6.294, -10.071, 2.67], [-6.294, -7.553, 2.67], [-1.259, -2.518, 2.67], [-3.777, -10.071, 2.67], [-3.777, -7.553, 2.67], [-3.777, -5.036, 2.67], [-1.259, -5.036, 2.67], [-2.518, -5.036, 3.561], [-2.518, -2.518, 3.561], [-5.036, -10.071, 3.561], [-5.036, -5.036, 3.561], [-5.036, -2.518, 3.561], [-2.518, -10.071, 3.561], [-2.518, -7.553, 3.561], [-5.036, -7.553, 3.561], [-2.516, -8.826, 4.445], [-5.028, -8.823, 4.444], [-5.037, -1.247, 4.447], [-2.517, -6.282, 4.449], [-5.034, -6.278, 4.447], [-2.515, -1.248, 4.448], [-5.036, -3.788, 4.452], [-2.522, -3.792, 4.454], [-6.289, -8.828, 5.334], [-3.776, -1.245, 5.334], [-3.781, -3.79, 5.344], [-1.258, -1.245, 5.34], [-3.772, -8.824, 5.342], [-6.292, -6.276, 5.341], [-3.777, -6.277, 5.341], [-1.26, -3.789, 5.341], [-3.776, -2.515, 6.178], [-6.292, -7.554, 6.174], [-3.774, -7.55, 6.181], [-1.258, -2.516, 6.18], [-1.258, -0.0, 6.281], [-3.776, -5.033, 6.287], [-6.294, -10.073, 6.276], [-6.294, -5.033, 6.285], [-5.035, -7.55, 7.028], [-2.517, -2.51, 7.029], [-2.514, -7.553, 7.025], [-5.035, -2.514, 7.028], [-5.038, -10.068, 7.205], [-7.551, -10.069, 7.204], [-2.517, -5.036, 7.207], [-5.036, -5.034, 7.214], [-5.037, -1.35, 8.023], [-2.522, -6.39, 8.011], [-2.512, -1.348, 8.02], [-5.032, -8.713, 8.019], [-2.519, -8.715, 8.018], [-5.034, -6.39, 8.022], [-5.033, -3.676, 8.021], [-2.519, -3.68, 8.013], [-3.772, -1.711, 8.821], [-1.262, -3.326, 8.83], [-1.258, -1.71, 8.834], [-6.294, -8.362, 8.823], [-3.776, -8.355, 8.829], [-6.299, -6.752, 8.815], [-3.773, -3.318, 8.83], [-3.774, -6.742, 8.829], [-1.265, -3.767, 9.834], [-1.248, -1.28, 9.841], [-3.778, -8.78, 9.839], [-3.782, -1.281, 9.848], [-6.304, -6.323, 9.828], [-3.774, -6.317, 9.846], [-6.298, -8.79, 9.847], [-3.771, -3.744, 9.855], [-3.165, -3.685, 11.988], [-6.899, -8.71, 11.99], [-2.529, -6.198, 11.986], [-3.756, -1.156, 11.996], [-5.022, -5.505, 12.962], [-1.213, -0.46, 12.984], [-5.641, -2.981, 12.982], [-4.369, -8.019, 12.985], [-2.342, -4.797, 14.277], [-6.104, -9.832, 14.284], [-2.96, -2.278, 14.284], [-6.743, -7.314, 14.282], [-3.53, -9.134, 15.408], [-4.169, -6.617, 15.398], [-0.383, -1.581, 15.405], [-4.798, -4.101, 15.396], [-2.824, -0.89, 16.612], [-5.973, -8.444, 16.61], [-2.199, -3.41, 16.608], [-1.573, -5.927, 16.606], [-4.654, -2.719, 17.783], [-0.245, -0.201, 17.788], [-4.03, -5.237, 17.776], [-3.395, -7.754, 17.783], [-1.45, -4.547, 18.95], [-2.074, -2.028, 18.955], [-5.853, -7.065, 18.951], [-5.219, -9.581, 18.956], [-3.259, -6.375, 20.157], [-3.889, -3.856, 20.158], [-2.62, -8.89, 20.166], [-4.509, -1.337, 20.168]]}, "structure_relaxed_in_r2scan": {"lattice_angstrom": [[-5.035, 0.0, 0.0], [-2.518, -10.071, 0.0], [0.742, 3.309, 34.54]], "species": ["Pd", "Pd", "Pd", "Pd", "Pd", "Pd", "Pd", "Pd", "Pd", "Pd", "Pd", "Pd", "H", "H", "H", "H", "H", "H", "H", "H", "C", "C", "C", "C", "C", "C", "C", "C", "C", "C", "C", "C", "C", "C", "C", "C", "C", "C", "C", "C", "C", "C", "C", "C", "C", "C", "C", "C", "C", "C", "C", "C", "C", "C", "C", "C", "C", "C", "C", "C", "C", "C", "C", "C", "C", "C", "C", "C", "C", "C", "C", "C", "C", "C", "C", "C", "C", "C", "C", "C", "C", "C", "C", "C", "C", "C", "C", "C", "C", "C", "C", "C", "C", "C", "C", "C", "C", "C", "C", "C", "C", "C", "C", "C", "C", "C", "C", "C", "C", "C", "C", "C", "C", "C", "C", "C", "C", "C", "C", "C", "C", "C", "C", "C", "C", "C", "C", "C", "C", "C", "C", "C", "C", "C", "C", "C", "C", "C", "C", "C", "C", "C", "C", "C", "C", "C", "C", "C", "C", "C", "C", "C", "C", "C", "C", "C", "C", "C", "C", "C", "C", "C", "C", "C", "C", "C", "C", "C", "C", "C", "C", "C", "C", "C", "C", "C", "C", "C", "C", "C", "H", "H", "H", "H", "H", "H", "H", "H", "Pd", "Pd", "Pd", "Pd", "Pd", "Pd", "Pd", "Pd", "Pd", "Pd", "Pd", "Pd", "Pd", "Pd", "Pd", "Pd", "Pd", "Pd", "Pd", "Pd", "Pd", "Pd", "Pd", "Pd", "Pd", "Pd", "Pd", "Pd", "Pd", "Pd", "Pd", "Pd"], "cartesian_positions_angstrom": [[-6.472, -9.014, -13.345], [-3.306, -1.456, -13.337], [-2.676, -3.973, -13.338], [-2.058, -6.494, -13.34], [-3.804, -8.296, -12.026], [-5.033, -3.253, -12.012], [-0.645, -0.739, -12.009], [-4.411, -5.774, -12.008], [-6.308, -7.624, -11.052], [-2.501, -2.583, -11.038], [-1.876, -5.103, -11.043], [-3.156, -0.075, -11.042], [-6.296, -7.57, -8.945], [-3.774, -2.541, -8.954], [-1.256, -5.014, -8.95], [-3.778, -7.579, -8.946], [-3.779, -10.044, -8.952], [-6.297, -10.053, -8.947], [-3.777, -5.005, -8.949], [-1.264, -2.545, -8.953], [-3.779, -8.001, -7.934], [-3.779, -9.621, -7.938], [-3.777, -2.966, -7.936], [-6.295, -8.008, -7.922], [-3.777, -4.585, -7.935], [-1.26, -4.583, -7.926], [-1.262, -2.967, -7.933], [-6.294, -9.625, -7.923], [-5.036, -7.643, -7.123], [-2.519, -7.642, -7.124], [-2.524, -9.985, -7.127], [-5.035, -4.948, -7.127], [-5.036, -2.604, -7.13], [-2.52, -4.946, -7.127], [-5.033, -9.984, -7.125], [-2.52, -2.605, -7.129], [-5.036, -1.26, -6.313], [-5.034, -6.295, -6.314], [-2.52, -6.293, -6.314], [-2.521, -1.26, -6.313], [-2.517, -8.814, -6.138], [-5.035, -8.815, -6.137], [-5.039, -3.775, -6.142], [-2.516, -3.774, -6.14], [-1.261, -1.259, -5.388], [-3.779, -1.259, -5.385], [-3.777, -6.295, -5.386], [-6.294, -6.295, -5.39], [-3.777, -8.815, -5.291], [-3.778, -3.776, -5.297], [-6.294, -8.809, -5.291], [-1.26, -3.778, -5.291], [-3.776, -7.548, -4.449], [-3.776, -0.006, -4.449], [-3.777, -2.512, -4.45], [-6.295, -5.045, -4.449], [-6.294, -7.543, -4.448], [-3.778, -5.041, -4.451], [-1.258, -0.01, -4.447], [-1.259, -2.51, -4.45], [-5.036, -10.071, -3.561], [-5.036, -7.553, -3.561], [-5.036, -5.036, -3.561], [-2.518, -10.071, -3.561], [-2.518, -7.553, -3.561], [-2.518, -5.036, -3.561], [-2.518, -2.518, -3.561], [-5.036, -2.518, -3.561], [-5.036, -8.812, -2.67], [-5.036, -6.294, -2.67], [-5.036, -3.777, -2.67], [-2.518, -8.812, -2.67], [-2.518, -6.294, -2.67], [-2.518, -3.777, -2.67], [-2.518, -1.259, -2.67], [-5.036, -1.259, -2.67], [-1.259, -1.259, -1.78], [-3.777, -8.812, -1.78], [-3.777, -6.294, -1.78], [-3.777, -1.259, -1.78], [-6.294, -8.812, -1.78], [-6.294, -6.294, -1.78], [-1.259, -3.777, -1.78], [-3.777, -3.777, -1.78], [-3.777, -10.071, -0.89], [-3.777, -7.553, -0.89], [-3.777, -5.036, -0.89], [-3.777, 0.0, -0.89], [-6.294, -7.553, -0.89], [-6.294, -5.036, -0.89], [-1.259, -2.518, -0.89], [-3.777, -2.518, -0.89], [-5.036, -2.518, 0.0], [-2.518, -10.071, 0.0], [-2.518, -7.553, 0.0], [-2.518, -2.518, 0.0], [-5.036, -10.071, 0.0], [-5.036, -7.553, 0.0], [-5.036, -5.036, 0.0], [-2.518, -5.036, 0.0], [-5.036, -1.259, 0.89], [-2.518, -8.812, 0.89], [-2.518, -6.294, 0.89], [-2.518, -1.259, 0.89], [-5.036, -8.812, 0.89], [-5.036, -6.294, 0.89], [-5.036, -3.777, 0.89], [-2.518, -3.777, 0.89], [-3.777, -3.777, 1.78], [-3.777, -1.259, 1.78], [-6.294, -8.812, 1.78], [-1.259, -3.777, 1.78], [-1.259, -1.259, 1.78], [-3.777, -8.812, 1.78], [-3.777, -6.294, 1.78], [-6.294, -6.294, 1.78], [-3.777, -2.518, 2.67], [-6.294, -10.071, 2.67], [-6.294, -7.553, 2.67], [-1.259, -2.518, 2.67], [-3.777, -10.071, 2.67], [-3.777, -7.553, 2.67], [-3.777, -5.036, 2.67], [-1.259, -5.036, 2.67], [-2.518, -5.036, 3.561], [-2.518, -2.518, 3.561], [-5.036, -10.071, 3.561], [-5.036, -5.036, 3.561], [-5.036, -2.518, 3.561], [-2.518, -10.071, 3.561], [-2.518, -7.553, 3.561], [-5.036, -7.553, 3.561], [-2.519, -8.826, 4.45], [-5.04, -8.825, 4.451], [-5.034, -1.246, 4.451], [-2.516, -6.28, 4.452], [-5.038, -6.28, 4.45], [-2.519, -1.246, 4.449], [-5.034, -3.789, 4.451], [-2.516, -3.792, 4.455], [-6.297, -8.822, 5.342], [-3.775, -1.247, 5.34], [-3.777, -3.79, 5.342], [-1.26, -1.248, 5.337], [-3.779, -8.821, 5.337], [-6.294, -6.282, 5.342], [-3.778, -6.281, 5.337], [-1.254, -3.79, 5.344], [-3.777, -2.517, 6.181], [-6.294, -7.552, 6.184], [-3.778, -7.551, 6.179], [-1.258, -2.516, 6.18], [-1.259, 0.001, 6.274], [-3.774, -5.037, 6.284], [-6.293, -10.071, 6.28], [-6.295, -5.036, 6.286], [-5.034, -7.556, 7.032], [-2.517, -2.521, 7.028], [-2.52, -7.551, 7.03], [-5.035, -2.52, 7.03], [-5.033, -10.068, 7.205], [-7.555, -10.067, 7.201], [-2.518, -5.034, 7.21], [-5.034, -5.035, 7.21], [-5.037, -1.344, 8.015], [-2.515, -6.38, 8.018], [-2.518, -1.347, 8.013], [-5.034, -8.725, 8.023], [-2.516, -8.722, 8.018], [-5.034, -6.384, 8.019], [-5.038, -3.688, 8.021], [-2.515, -3.688, 8.02], [-3.777, -1.714, 8.81], [-1.26, -3.328, 8.829], [-1.26, -1.709, 8.821], [-6.294, -8.363, 8.823], [-3.774, -8.368, 8.83], [-6.294, -6.746, 8.822], [-3.775, -3.328, 8.818], [-3.772, -6.75, 8.82], [-1.263, -3.756, 9.841], [-1.258, -1.285, 9.832], [-3.774, -8.788, 9.844], [-3.78, -1.28, 9.834], [-6.297, -6.324, 9.841], [-3.77, -6.325, 9.839], [-6.29, -8.794, 9.845], [-3.777, -3.757, 9.842], [-3.136, -3.674, 11.944], [-6.893, -8.704, 11.941], [-2.513, -6.19, 11.933], [-3.743, -1.148, 11.948], [-5.017, -5.522, 12.903], [-1.212, -0.48, 12.915], [-5.635, -3.001, 12.917], [-4.367, -8.036, 12.919], [-2.339, -4.802, 14.234], [-6.1, -9.833, 14.241], [-2.952, -2.28, 14.242], [-6.74, -7.318, 14.237], [-3.53, -9.146, 15.338], [-4.171, -6.63, 15.33], [-0.379, -1.591, 15.336], [-4.8, -4.112, 15.329], [-2.816, -0.901, 16.558], [-5.968, -8.456, 16.556], [-2.194, -3.421, 16.554], [-1.571, -5.939, 16.551], [-4.653, -2.732, 17.721], [-0.24, -0.213, 17.726], [-4.032, -5.251, 17.715], [-3.394, -7.767, 17.721], [-1.457, -4.563, 18.881], [-2.077, -2.044, 18.887], [-5.856, -7.08, 18.882], [-5.219, -9.596, 18.887], [-3.26, -6.39, 20.103], [-3.89, -3.872, 20.105], [-2.616, -8.905, 20.11], [-4.508, -1.353, 20.113]]}}], "notes_on_the_results": {"notes": ["at hole barriers under 0.59 eV the Fermi level is inside r²SCAN's own valence band, whose holes may hold the barrier up"]}, "run_times": ["structure search with the learned potential PET-MAD, 4 runs (165 to 225 atoms): 1,062 to 2,270 s each on 16 vCPUs (AMD EPYC).", "r²SCAN relaxation in our DFT code, 4 runs (165 to 225 atoms): 382 to 718 s each on 16 vCPUs (AMD EPYC, Intel Xeon).", "r²SCAN single point in our DFT code, 3 runs (220 to 225 atoms): 810 to 969 s each on 16 vCPUs (AMD EPYC).", "relaxation with the learned potential PET-MAD (330 atoms): 109 s on 16 vCPUs (Intel Xeon).", "r²SCAN relaxation in our DFT code (330 atoms): 2,042 s on 16 vCPUs (Intel Xeon).", "r²SCAN single point in our DFT code (330 atoms): 1,299 s on 16 vCPUs (Intel Xeon)."]}